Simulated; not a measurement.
{"formula": "K2AcBiS4", "space_group": "P2/m", "property": "band gap", "method": {"name": "HSE06, without phonons or spin–orbit coupling, but for the values that name the coupling", "program": "dft", "known_error": "In our tests on 56 compounds of Tl, Pb or Bi, HSE06 without spin–orbit coupling missed the measured gap by 0.5 eV on average, and was usually too wide."}, "notes": ["The change that spin–orbit coupling makes to the gap is from HSE06 made self-consistent with it.", "In our tests on 16 gaps under 4 eV, HSE06 with the coupling was 0.2 eV narrower than measured on average, and it can be 1 eV narrower in an ionic crystal.", "Coordinates of k are in the reciprocal axes of the conventional cell."], "values": {"band_gap_eV": 2.69, "gap_type": "indirect", "valence_top_at": "zone-boundary point k = (0, 0.5, 0)", "conduction_bottom_at": "zone-boundary point k = (0, 0, 0.5)", "least_direct_gap_eV": 2.87, "least_direct_gap_at": "zone-boundary point k = (0.5, 0, 0)", "band_gap_with_spin_orbit_eV": 2.22, "least_direct_gap_with_spin_orbit_eV": 2.39}, "structure": {"cell": {"a": 7.362, "b": 4.267, "c": 7.721, "beta": 108.59}, "sites": [["K", "1a", 0, 0, 0], ["K", "1e", 0.5, 0.5, 0], ["Bi", "1f", 0, 0.5, 0.5], ["Ac", "1g", 0.5, 0, 0.5], ["S", "2m", 0.2282, 0, 0.7145], ["S", "2n", 0.2496, 0.5, 0.2815]], "relaxed_in": "r²SCAN+rVV10", "starting_structure": "a calculated one from the Alexandria database"}, "ground_state": {"method": "r²SCAN+rVV10", "program": "dft", "energy_above_hull_meV_per_atom": 8, "band_gap_eV": 2.32, "band_gap_with_spin_orbit_eV": 1.88, "magnetic_order": "none"}, "run_times": {"this_property": ["HSE06 single point with band energies (8 atoms, 48 k-points, bands at 7 k-points): 38 s on 16 vCPUs (Intel Xeon).", "HSE06 single point (8 atoms, 16 k-points): 10 s on 16 vCPUs (AMD EPYC).", "HSE06+SOC single point (8 atoms, 16 k-points): 2.9 min on 16 vCPUs (AMD EPYC).", "Together these used 59 vCPU-minutes."]}}